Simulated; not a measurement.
{"formula": "K2MgSiSe4", "space_group": "I-42m", "property": "Bader charges", "method": {"name": "r²SCAN+rVV10, with Bader's analysis of the density", "program": "our DFT code", "known_error": "In our tests on over 100 crystals, our DFT code's and VASP's mean charges of an element differed by 0.01 e in the median, and by about 0.3 e at most, in perchlorates, where our DFT code's match a calculation with all the electrons."}, "notes": ["A Bader charge is not an oxidation state: in a salt it's usually smaller, and in an alloy it also counts how the atoms share the space.", "Our own script averages the atoms' charges, and gives any maximum of the density on a bond between two like atoms of a non-metal or metalloid to those atoms.", "The remaining notes are on the crystal's structure and ground state.", "The gap in r²SCAN+rVV10 is typically 20 to 30% too narrow, by our tests."], "structure": {"cell": {"a": 7.957, "c": 6.565}, "sites": [["K", "4c", 0, 0.5, 0], ["Mg", "2a", 0, 0, 0], ["Si", "2b", 0, 0, 0.5], ["Se", "8i", 0.1607, 0.1607, 0.2836]], "relaxed_in": "r²SCAN+rVV10", "starting_structure": "a calculated one, made by putting other elements into a structure from the Materials Project or the Crystallography Open Database and relaxing it with the learned potential PET-OMat"}, "values": {"mean_charges_e": {"K": 0.8, "Mg": 1.65, "Si": 2.17, "Se": -1.36}, "mean_basin_volumes_Å3": {"K": 19.9, "Mg": 6.9, "Si": 8.6, "Se": 38.1}}, "ground_state": {"method": "r²SCAN+rVV10", "program": "our DFT code", "energy_above_hull_meV_per_atom": 0, "magnetic_order": "none"}, "run_times": {"this_property": ["Our DFT code, r²SCAN+rVV10 single point with Bader charges (8 atoms, 192 k-points): 35 s on 4 vCPUs (Intel Xeon)."]}}